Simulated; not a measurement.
{"formula": "Sr2Ni", "space_group": "C2/m", "property": "magnetic moments under pressure", "method": {"name": "r²SCAN+rVV10, from cells of slightly less and more volume with the shape and atoms relaxed, at 0 K", "program": "dft", "known_error": "In our tests of r²SCAN on three strongly magnetic metals, the net moment's fall with pressure was within 12% of the measured one in two of them, but three times too small in YFe₂, and in 29 crystals whose d ln m/d ln V was 1 or more, another meta-GGA found no magnetic order in half, and typically differed by a factor of two in the rest."}, "notes": ["Its molecules, chains or layers are only weakly bound to one another, so the modulus, and any slope per GPa, is rough."], "caution": "Some of these results are doubtful; see the notes after them.", "structure": {"cell": {"a": 15.787, "b": 4.163, "c": 6.798, "beta": 100.64}, "sites": [["Sr", "4i", 0.0915, 0, 0.2872], ["Sr", "4i", 0.3384, 0, 0.2039], ["Ni", "4i", 0.259, 0, 0.5705]], "relaxed_in": "r²SCAN+rVV10", "starting_structure": "a calculated one from the Alexandria database"}, "values": {"log_moment_slope_with_log_volume": 0.66, "hydrostatic_bulk_modulus_GPa": 13.4}, "ground_state": {"method": "r²SCAN+rVV10", "program": "dft", "energy_above_hull_meV_per_atom": 34, "magnetic_order": "antiferromagnetic", "kind_of_order_is_decided_in_this_method": false}, "notes_on_the_results": {"notes": ["With 2% less and more volume (steps of 0.02 in ln V), and the shape and atoms relaxed, in the same magnetic order, the pressure changes by +0.28 and −0.26 GPa, which is a bulk modulus of 13.4 GPa. Each 1% of volume changes a by 0.20%, b by 0.11% and c by 0.69%, and the angles too.", "The integral of the spin density's size, which is 0.32 μB per atom, changes by −1.23% when squeezed and by +1.40% when stretched, so d ln m/d ln V is 0.66.", "Its elastic constants didn't settle whether the structure is mechanically stable, and these results are for it with its symmetry kept.", "The remaining notes are on the crystal's structure and ground state.", "The magnetic order is undecided, since the lowest states are too close to rank with confidence. DFT often gives a metal weak moments that the real one lacks, so this one's may not be real."]}, "run_times": {"this_property": ["r²SCAN+rVV10 relaxation in a fixed cell, 7 runs (12 atoms, 225 k-points, spin-polarised): from 60 s (1 step) to 2.4 min (4 steps) on 16 vCPUs (AMD EPYC), summing to 12 min."]}}